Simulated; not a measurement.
{"series": "Single H atoms in oxygen vacancies in amorphous In–Ga oxide (In:Ga = 1:1)", "what_changes": "the site, named by the metals about the O that was taken out", "about": "These values are gathered from the members' own records, and the series may have further members that aren't given here. A pair of members is compared in the methods that have both. The methods disagree on it if two put it in opposite orders, each by more than any stated margin, and it's otherwise too close to tell if one is within that margin. Signs are counted likewise. A percentage is null where the mean size is within the margin. Agreement between methods doesn't show that they're right.", "quantities": [{"quantity": "the level (+1/−1) from the conduction edge, in eV", "methods_and_checks": ["Plane-wave PAW DFT, in periodic amorphous cells of about 72 metal atoms that a learned potential quenched and r²SCAN relaxed. r²SCAN found the structures, and the hybrids are single points there. DD-PBE0 has 1/ε∞ of exact exchange, and HISS is a double range-separated hybrid. \"HSE06, relaxed\" is no single point, but has each structure converged again in HSE06. At each charge DFT relaxed starting structures about the site, and for a full shell that stayed there a learned potential proposed more. The lowest form at the site was taken, which needn't be the lowest in the cell. Where hops were searched, it then settled, step by step, into any lower minimum that it reaches with its electrons kept, either over less than 0.2 eV or, if that minimum is no hop away, by a way no higher than its lowest hop. Values are for the settled form unless they say otherwise. Only forms with the H on metal were searched, and a hydroxyl beside trapped electrons may lie lower. Further electrons count as the defect's if a metal within 4.2 Å of the H has a good share of them, so their trap may be a new bond beside it. Some starts at −1 moved metals or an O by 1 to 3 Å to make room for one, and how fast such a form arises is unknown. The learned potential followed up only the first round of those starts, and only where that gave a new or lower form. A formation energy has the Fermi level at the conduction edge, counts O from ½O₂ and H from ½H₂ at rest, and has Kumagai and Oba's correction for a charge's images. A level (q/q′) is the Fermi level at which those charges tie. Levels are counted from the same method's conduction edge in the perfect cell, with its atoms at rest, so a negative one is in the gap and a positive one in the band. A site that has no such form, as one that traps nothing, has no value. From each method's conduction edge, 29 levels lay on average 0.57 eV higher in r²SCAN than in the RPA with G₀W₀'s edge, and 0.40 higher in HSE06 (19 and 14% of G₀W₀'s gap). DD-PBE0's and HISS's differed from the RPA's by 2 and 5% of it (root mean squares), though their gaps are 17% wider. In a larger sample r²SCAN's offset from the RPA was about 60% greater in Ga₂O₃ than in In-rich films, and HSE06's 35% (from seven and eight levels), so both probably understate a fall in levels with Ga. Shallow forms may ionise in a larger cell, and are commonest in films with little Ga. We found no measured thermodynamic level or formation energy of this defect in an amorphous film, so those and their trends with composition are unchecked. In crystalline ZnO, r²SCAN makes H on an O site a shallow donor, as is observed. Five of hydrogen's harmonic wavenumbers in crystalline ZnO and In₂O₃ were 5.3% from measured ones in r²SCAN (root mean square, with the stretches' anharmonicity taken out), which just misses our bar of 5%. This defect's two were 8% low and 5% high. HSE06's gap of amorphous InGaZnO₄ is 21% under measured ones, and DD-PBE0's and HISS's are 8 to 9% over."], "members": [{"member": "cell 1, site 124 (InGa2)", "r²SCAN": 0.61, "HSE06": 0.38, "DD-PBE0": -0.02, "HISS": -0.03, "HSE06, relaxed": 0.35}, {"member": "cell 1, site 140 (InGa2)", "r²SCAN": 1.11, "HSE06": 0.84, "DD-PBE0": 0.42, "HISS": 0.37, "HSE06, relaxed": 0.8}, {"member": "cell 1, site 78 (In3)", "r²SCAN": 0.75, "HSE06": 0.53, "DD-PBE0": 0.14, "HISS": 0.18, "HSE06, relaxed": 0.49}, {"member": "cell 2, site 102 (In3Ga)", "note": "Its defect led to a lower form of the cell.", "r²SCAN": 1.11, "HSE06": 0.91, "DD-PBE0": 0.52, "HISS": 0.57, "HSE06, relaxed": 0.87}, {"member": "cell 2, site 133 (InGa2)", "note": "Its trapped form is shallow in r²SCAN.", "r²SCAN": 1.16, "HSE06": 1.07, "DD-PBE0": 0.73, "HISS": 1.0, "HSE06, relaxed": 1.0}, {"member": "cell 2, site 170 (In2Ga)", "note": "Its trapped form is shallow in r²SCAN.", "r²SCAN": 0.98, "HSE06": 0.94, "DD-PBE0": 0.61, "HISS": 0.97, "HSE06, relaxed": 0.85}, {"member": "cell 3, site 111 (InGa2)", "r²SCAN": 0.87, "HSE06": 0.74, "DD-PBE0": 0.38, "HISS": 0.58, "HSE06, relaxed": 0.69}, {"member": "cell 3, site 149 (InGa3)", "note": "Its trapped form is shallow in r²SCAN.", "r²SCAN": 0.96, "HSE06": 0.87, "DD-PBE0": 0.51, "HISS": 0.71, "HSE06, relaxed": 0.81}, {"member": "cell 3, site 88 (In4)", "note": "Its trapped form is shallow in r²SCAN.", "r²SCAN": 0.78, "HSE06": 0.57, "DD-PBE0": 0.18, "HISS": 0.23, "HSE06, relaxed": 0.53}, {"member": "cell 4, site 131 (In2Ga)", "r²SCAN": 1.03, "HSE06": 0.82, "DD-PBE0": 0.42, "HISS": 0.45, "HSE06, relaxed": 0.78}, {"member": "cell 4, site 163 (In3)", "r²SCAN": 0.77, "HSE06": 0.51, "DD-PBE0": 0.11, "HISS": 0.14, "HSE06, relaxed": 0.48}, {"member": "cell 4, site 91 (In3Ga)", "note": "Its trapped form is shallow in r²SCAN.", "r²SCAN": 0.78, "HSE06": 0.52, "DD-PBE0": 0.12, "HISS": 0.12, "HSE06, relaxed": 0.48}, {"member": "cell 5, site 122 (In2Ga2)", "note": "Its trapped form is shallow in r²SCAN.", "r²SCAN": 0.93, "HSE06": 0.69, "DD-PBE0": 0.28, "HISS": 0.24}, {"member": "cell 5, site 125 (InGa2)", "r²SCAN": 0.61, "HSE06": 0.46, "DD-PBE0": 0.09, "HISS": 0.23, "HSE06, relaxed": 0.41}, {"member": "cell 5, site 135 (In3Ga)", "r²SCAN": 0.89, "HSE06": 0.7, "DD-PBE0": 0.31, "HISS": 0.39, "HSE06, relaxed": 0.67}, {"member": "cell 6, site 109 (InGa2)", "r²SCAN": 0.9, "HSE06": 0.76, "DD-PBE0": 0.38, "HISS": 0.52, "HSE06, relaxed": 0.71}, {"member": "cell 6, site 76 (InGa2)", "note": "Its trapped form is shallow in r²SCAN.", "r²SCAN": 0.88, "HSE06": 0.69, "DD-PBE0": 0.3, "HISS": 0.39, "HSE06, relaxed": 0.64}, {"member": "cell 6, site 79 (In3Ga)", "r²SCAN": 0.19, "HSE06": -0.01, "DD-PBE0": -0.4, "HISS": -0.35, "HSE06, relaxed": -0.05}, {"member": "cell 7, site 116 (Ga3)", "r²SCAN": 0.48, "HSE06": 0.34, "DD-PBE0": -0.05, "HISS": 0.07, "HSE06, relaxed": 0.31}, {"member": "cell 7, site 74 (In3Ga)", "r²SCAN": 0.8, "HSE06": 0.62, "DD-PBE0": 0.23, "HISS": 0.36, "HSE06, relaxed": 0.59}, {"member": "cell 7, site 87 (InGa2)", "r²SCAN": 0.75, "HSE06": 0.65, "DD-PBE0": 0.3, "HISS": 0.5, "HSE06, relaxed": 0.61}, {"member": "cell 8, site 135 (InGa2)", "note": "Its trapped form is shallow in r²SCAN.", "r²SCAN": 0.96, "HSE06": 0.8, "DD-PBE0": 0.43, "HISS": 0.54, "HSE06, relaxed": 0.76}, {"member": "cell 8, site 169 (In2Ga2)", "note": "Its trapped form is shallow in r²SCAN.", "HSE06": 1.01, "DD-PBE0": 0.62, "HISS": 0.69, "HSE06, relaxed": 0.97}, {"member": "cell 8, site 73 (In2Ga)", "note": "Its trapped form is shallow in r²SCAN.", "r²SCAN": 0.65, "HSE06": 0.46, "DD-PBE0": 0.08, "HISS": 0.17, "HSE06, relaxed": 0.42}]}, {"quantity": "the level (+1/−1) from the conduction edge once each charge has made the most downhill of its lowest few hops, if any, in eV", "methods_and_checks": ["Plane-wave PAW DFT, in periodic amorphous cells of about 72 metal atoms that a learned potential quenched and r²SCAN relaxed. r²SCAN found the structures, and the hybrids are single points there. DD-PBE0 has 1/ε∞ of exact exchange, and HISS is a double range-separated hybrid. \"HSE06, relaxed\" is no single point, but has each structure converged again in HSE06. At each charge DFT relaxed starting structures about the site, and for a full shell that stayed there a learned potential proposed more. The lowest form at the site was taken, which needn't be the lowest in the cell. Where hops were searched, it then settled, step by step, into any lower minimum that it reaches with its electrons kept, either over less than 0.2 eV or, if that minimum is no hop away, by a way no higher than its lowest hop. Values are for the settled form unless they say otherwise. Only forms with the H on metal were searched, and a hydroxyl beside trapped electrons may lie lower. Further electrons count as the defect's if a metal within 4.2 Å of the H has a good share of them, so their trap may be a new bond beside it. Some starts at −1 moved metals or an O by 1 to 3 Å to make room for one, and how fast such a form arises is unknown. The learned potential followed up only the first round of those starts, and only where that gave a new or lower form. A formation energy has the Fermi level at the conduction edge, counts O from ½O₂ and H from ½H₂ at rest, and has Kumagai and Oba's correction for a charge's images. A level (q/q′) is the Fermi level at which those charges tie. Levels are counted from the same method's conduction edge in the perfect cell, with its atoms at rest, so a negative one is in the gap and a positive one in the band. A site that has no such form, as one that traps nothing, has no value. From each method's conduction edge, 29 levels lay on average 0.57 eV higher in r²SCAN than in the RPA with G₀W₀'s edge, and 0.40 higher in HSE06 (19 and 14% of G₀W₀'s gap). DD-PBE0's and HISS's differed from the RPA's by 2 and 5% of it (root mean squares), though their gaps are 17% wider. In a larger sample r²SCAN's offset from the RPA was about 60% greater in Ga₂O₃ than in In-rich films, and HSE06's 35% (from seven and eight levels), so both probably understate a fall in levels with Ga. Shallow forms may ionise in a larger cell, and are commonest in films with little Ga. We found no measured thermodynamic level or formation energy of this defect in an amorphous film, so those and their trends with composition are unchecked. In crystalline ZnO, r²SCAN makes H on an O site a shallow donor, as is observed. Five of hydrogen's harmonic wavenumbers in crystalline ZnO and In₂O₃ were 5.3% from measured ones in r²SCAN (root mean square, with the stretches' anharmonicity taken out), which just misses our bar of 5%. This defect's two were 8% low and 5% high. HSE06's gap of amorphous InGaZnO₄ is 21% under measured ones, and DD-PBE0's and HISS's are 8 to 9% over."], "members": [{"member": "cell 1, site 124 (InGa2)", "r²SCAN": 0.83, "HSE06": 0.67, "DD-PBE0": 0.26, "HISS": 0.19, "HSE06, relaxed": 0.63}, {"member": "cell 1, site 140 (InGa2)", "r²SCAN": 1.11, "HSE06": 0.84, "DD-PBE0": 0.42, "HISS": 0.37, "HSE06, relaxed": 0.8}, {"member": "cell 1, site 78 (In3)", "r²SCAN": 0.86, "HSE06": 0.66, "DD-PBE0": 0.26, "HISS": 0.24, "HSE06, relaxed": 0.63}, {"member": "cell 2, site 102 (In3Ga)", "note": "Its defect led to a lower form of the cell.", "r²SCAN": 1.19, "HSE06": 1.06, "DD-PBE0": 0.66, "HISS": 0.68, "HSE06, relaxed": 1.01}, {"member": "cell 2, site 133 (InGa2)", "note": "Its trapped form is shallow in r²SCAN.", "r²SCAN": 1.16, "HSE06": 1.07, "DD-PBE0": 0.73, "HISS": 1.0, "HSE06, relaxed": 1.0}, {"member": "cell 2, site 170 (In2Ga)", "note": "Its trapped form is shallow in r²SCAN.", "HSE06": 1.25, "DD-PBE0": 0.91, "HSE06, relaxed": 1.16}, {"member": "cell 3, site 111 (InGa2)", "r²SCAN": 1.15, "HSE06": 1.02, "DD-PBE0": 0.62, "HISS": 0.7, "HSE06, relaxed": 0.96}, {"member": "cell 3, site 149 (InGa3)", "note": "Its trapped form is shallow in r²SCAN.", "r²SCAN": 0.96, "HSE06": 0.87, "DD-PBE0": 0.51, "HISS": 0.71, "HSE06, relaxed": 0.81}, {"member": "cell 3, site 88 (In4)", "note": "Its trapped form is shallow in r²SCAN.", "r²SCAN": 1.03, "HSE06": 0.89, "DD-PBE0": 0.49, "HISS": 0.49, "HSE06, relaxed": 0.85}, {"member": "cell 4, site 131 (In2Ga)", "r²SCAN": 1.03, "HSE06": 0.82, "DD-PBE0": 0.42, "HISS": 0.45, "HSE06, relaxed": 0.78}, {"member": "cell 4, site 163 (In3)", "r²SCAN": 1.04, "HSE06": 0.82, "DD-PBE0": 0.41, "HISS": 0.39, "HSE06, relaxed": 0.8}, {"member": "cell 4, site 91 (In3Ga)", "note": "Its trapped form is shallow in r²SCAN.", "r²SCAN": 0.78, "HSE06": 0.52, "DD-PBE0": 0.12, "HISS": 0.12, "HSE06, relaxed": 0.48}, {"member": "cell 5, site 122 (In2Ga2)", "note": "Its trapped form is shallow in r²SCAN.", "r²SCAN": 0.93, "HSE06": 0.69, "DD-PBE0": 0.28, "HISS": 0.24}, {"member": "cell 5, site 125 (InGa2)", "r²SCAN": 0.86, "HSE06": 0.74, "DD-PBE0": 0.36, "HISS": 0.44, "HSE06, relaxed": 0.7}, {"member": "cell 5, site 135 (In3Ga)", "r²SCAN": 1.02, "HSE06": 0.88, "DD-PBE0": 0.48, "HISS": 0.54, "HSE06, relaxed": 0.83}, {"member": "cell 6, site 109 (InGa2)", "r²SCAN": 0.9, "HSE06": 0.76, "DD-PBE0": 0.38, "HISS": 0.52, "HSE06, relaxed": 0.71}, {"member": "cell 6, site 76 (InGa2)", "note": "Its trapped form is shallow in r²SCAN.", "r²SCAN": 0.88, "HSE06": 0.69, "DD-PBE0": 0.3, "HISS": 0.39, "HSE06, relaxed": 0.64}, {"member": "cell 6, site 79 (In3Ga)", "r²SCAN": 0.49, "HSE06": 0.27, "DD-PBE0": -0.13, "HISS": -0.06, "HSE06, relaxed": 0.23}, {"member": "cell 7, site 116 (Ga3)", "r²SCAN": 0.48, "HSE06": 0.34, "DD-PBE0": -0.05, "HISS": 0.07, "HSE06, relaxed": 0.31}, {"member": "cell 7, site 74 (In3Ga)", "r²SCAN": 0.8, "HSE06": 0.62, "DD-PBE0": 0.23, "HISS": 0.36, "HSE06, relaxed": 0.59}, {"member": "cell 7, site 87 (InGa2)", "r²SCAN": 0.94, "HSE06": 0.82, "DD-PBE0": 0.43, "HISS": 0.5, "HSE06, relaxed": 0.78}, {"member": "cell 8, site 135 (InGa2)", "note": "Its trapped form is shallow in r²SCAN.", "r²SCAN": 1.02, "HSE06": 0.9, "DD-PBE0": 0.51, "HISS": 0.59, "HSE06, relaxed": 0.85}, {"member": "cell 8, site 169 (In2Ga2)", "note": "Its trapped form is shallow in r²SCAN.", "HSE06": 1.01, "DD-PBE0": 0.62, "HISS": 0.69, "HSE06, relaxed": 0.97}, {"member": "cell 8, site 73 (In2Ga)", "note": "Its trapped form is shallow in r²SCAN.", "r²SCAN": 0.7, "HSE06": 0.58, "DD-PBE0": 0.2, "HISS": 0.35, "HSE06, relaxed": 0.53}]}, {"quantity": "the formation energy at charge +1, in eV", "methods_and_checks": ["Plane-wave PAW DFT, in periodic amorphous cells of about 72 metal atoms that a learned potential quenched and r²SCAN relaxed. r²SCAN found the structures, and the hybrids are single points there. DD-PBE0 has 1/ε∞ of exact exchange, and HISS is a double range-separated hybrid. \"HSE06, relaxed\" is no single point, but has each structure converged again in HSE06. At each charge DFT relaxed starting structures about the site, and for a full shell that stayed there a learned potential proposed more. The lowest form at the site was taken, which needn't be the lowest in the cell. Where hops were searched, it then settled, step by step, into any lower minimum that it reaches with its electrons kept, either over less than 0.2 eV or, if that minimum is no hop away, by a way no higher than its lowest hop. Values are for the settled form unless they say otherwise. Only forms with the H on metal were searched, and a hydroxyl beside trapped electrons may lie lower. Further electrons count as the defect's if a metal within 4.2 Å of the H has a good share of them, so their trap may be a new bond beside it. Some starts at −1 moved metals or an O by 1 to 3 Å to make room for one, and how fast such a form arises is unknown. The learned potential followed up only the first round of those starts, and only where that gave a new or lower form. A formation energy has the Fermi level at the conduction edge, counts O from ½O₂ and H from ½H₂ at rest, and has Kumagai and Oba's correction for a charge's images. A level (q/q′) is the Fermi level at which those charges tie. Levels are counted from the same method's conduction edge in the perfect cell, with its atoms at rest, so a negative one is in the gap and a positive one in the band. A site that has no such form, as one that traps nothing, has no value. From each method's conduction edge, 29 levels lay on average 0.57 eV higher in r²SCAN than in the RPA with G₀W₀'s edge, and 0.40 higher in HSE06 (19 and 14% of G₀W₀'s gap). DD-PBE0's and HISS's differed from the RPA's by 2 and 5% of it (root mean squares), though their gaps are 17% wider. In a larger sample r²SCAN's offset from the RPA was about 60% greater in Ga₂O₃ than in In-rich films, and HSE06's 35% (from seven and eight levels), so both probably understate a fall in levels with Ga. Shallow forms may ionise in a larger cell, and are commonest in films with little Ga. We found no measured thermodynamic level or formation energy of this defect in an amorphous film, so those and their trends with composition are unchecked. In crystalline ZnO, r²SCAN makes H on an O site a shallow donor, as is observed. Five of hydrogen's harmonic wavenumbers in crystalline ZnO and In₂O₃ were 5.3% from measured ones in r²SCAN (root mean square, with the stretches' anharmonicity taken out), which just misses our bar of 5%. This defect's two were 8% low and 5% high. HSE06's gap of amorphous InGaZnO₄ is 21% under measured ones, and DD-PBE0's and HISS's are 8 to 9% over."], "members": [{"member": "cell 1, site 124 (InGa2)", "r²SCAN": 3.29, "HSE06": 3.27, "DD-PBE0": 3.69, "HISS": 3.87, "HSE06, relaxed": 3.3}, {"member": "cell 1, site 140 (InGa2)", "HSE06": 2.93, "DD-PBE0": 3.36, "HISS": 3.55, "HSE06, relaxed": 2.98}, {"member": "cell 1, site 78 (In3)", "r²SCAN": 3.15, "HSE06": 3.24, "DD-PBE0": 3.68, "HISS": 3.99, "HSE06, relaxed": 3.27}, {"member": "cell 2, site 102 (In3Ga)", "note": "Its defect led to a lower form of the cell.", "r²SCAN": 2.67, "HSE06": 2.65, "DD-PBE0": 3.07, "HISS": 3.25, "HSE06, relaxed": 2.69}, {"member": "cell 2, site 133 (InGa2)", "note": "Its own metals are In2Ga2.", "r²SCAN": 2.9, "HSE06": 2.86, "DD-PBE0": 3.24, "HISS": 3.21}, {"member": "cell 2, site 170 (In2Ga)", "r²SCAN": 2.97, "HSE06": 2.97, "DD-PBE0": 3.38, "HISS": 3.5, "HSE06, relaxed": 3.05}, {"member": "cell 3, site 111 (InGa2)", "r²SCAN": 3.6, "HSE06": 3.55, "DD-PBE0": 3.94, "HISS": 4.02, "HSE06, relaxed": 3.59}, {"member": "cell 3, site 149 (InGa3)", "r²SCAN": 3.1, "HSE06": 3.09, "DD-PBE0": 3.5, "HISS": 3.62}, {"member": "cell 3, site 88 (In4)", "r²SCAN": 3.56, "HSE06": 3.57, "DD-PBE0": 4.01, "HISS": 4.31, "HSE06, relaxed": 3.6}, {"member": "cell 4, site 131 (In2Ga)", "r²SCAN": 3.23, "HSE06": 3.36, "DD-PBE0": 3.81, "HISS": 4.21, "HSE06, relaxed": 3.4}, {"member": "cell 4, site 163 (In3)", "r²SCAN": 3.09, "HSE06": 3.17, "DD-PBE0": 3.6, "HISS": 3.87, "HSE06, relaxed": 3.2}, {"member": "cell 4, site 91 (In3Ga)", "r²SCAN": 4.0, "HSE06": 4.12, "DD-PBE0": 4.59, "HISS": 5.01, "HSE06, relaxed": 4.13}, {"member": "cell 5, site 122 (In2Ga2)", "r²SCAN": 3.51, "HSE06": 3.61, "DD-PBE0": 4.06, "HISS": 4.44}, {"member": "cell 5, site 125 (InGa2)", "r²SCAN": 3.87, "HSE06": 3.93, "DD-PBE0": 4.36, "HISS": 4.61, "HSE06, relaxed": 3.97}, {"member": "cell 5, site 135 (In3Ga)", "r²SCAN": 2.81, "HSE06": 2.73, "HISS": 3.38, "HSE06, relaxed": 2.75}, {"member": "cell 6, site 109 (InGa2)", "r²SCAN": 3.06, "HSE06": 3.22, "DD-PBE0": 3.64, "HISS": 3.87, "HSE06, relaxed": 3.29}, {"member": "cell 6, site 76 (InGa2)", "r²SCAN": 3.01, "HSE06": 3.08, "DD-PBE0": 3.51, "HISS": 3.71, "HSE06, relaxed": 3.13}, {"member": "cell 6, site 79 (In3Ga)", "r²SCAN": 3.61, "HSE06": 3.64, "DD-PBE0": 4.07, "HISS": 4.31, "HSE06, relaxed": 3.68}, {"member": "cell 7, site 116 (Ga3)", "r²SCAN": 3.36, "HSE06": 3.42, "DD-PBE0": 3.86, "HISS": 4.09, "HSE06, relaxed": 3.44}, {"member": "cell 7, site 74 (In3Ga)", "r²SCAN": 3.59, "HSE06": 3.59, "DD-PBE0": 4.01, "HISS": 4.25, "HSE06, relaxed": 3.6}, {"member": "cell 7, site 87 (InGa2)", "DD-PBE0": 3.36, "HISS": 3.48, "HSE06, relaxed": 2.98}, {"member": "cell 8, site 135 (InGa2)", "r²SCAN": 2.91, "HSE06": 2.88, "DD-PBE0": 3.29, "HISS": 3.45}, {"member": "cell 8, site 169 (In2Ga2)", "r²SCAN": 2.67, "HSE06": 2.76, "DD-PBE0": 3.2, "HISS": 3.47, "HSE06, relaxed": 2.78}, {"member": "cell 8, site 73 (In2Ga)", "r²SCAN": 3.66, "HSE06": 3.67, "DD-PBE0": 4.09, "HISS": 4.32, "HSE06, relaxed": 3.69}]}, {"quantity": "the formation energy at charge −1, in eV", "methods_and_checks": ["Plane-wave PAW DFT, in periodic amorphous cells of about 72 metal atoms that a learned potential quenched and r²SCAN relaxed. r²SCAN found the structures, and the hybrids are single points there. DD-PBE0 has 1/ε∞ of exact exchange, and HISS is a double range-separated hybrid. \"HSE06, relaxed\" is no single point, but has each structure converged again in HSE06. At each charge DFT relaxed starting structures about the site, and for a full shell that stayed there a learned potential proposed more. The lowest form at the site was taken, which needn't be the lowest in the cell. Where hops were searched, it then settled, step by step, into any lower minimum that it reaches with its electrons kept, either over less than 0.2 eV or, if that minimum is no hop away, by a way no higher than its lowest hop. Values are for the settled form unless they say otherwise. Only forms with the H on metal were searched, and a hydroxyl beside trapped electrons may lie lower. Further electrons count as the defect's if a metal within 4.2 Å of the H has a good share of them, so their trap may be a new bond beside it. Some starts at −1 moved metals or an O by 1 to 3 Å to make room for one, and how fast such a form arises is unknown. The learned potential followed up only the first round of those starts, and only where that gave a new or lower form. A formation energy has the Fermi level at the conduction edge, counts O from ½O₂ and H from ½H₂ at rest, and has Kumagai and Oba's correction for a charge's images. A level (q/q′) is the Fermi level at which those charges tie. Levels are counted from the same method's conduction edge in the perfect cell, with its atoms at rest, so a negative one is in the gap and a positive one in the band. A site that has no such form, as one that traps nothing, has no value. From each method's conduction edge, 29 levels lay on average 0.57 eV higher in r²SCAN than in the RPA with G₀W₀'s edge, and 0.40 higher in HSE06 (19 and 14% of G₀W₀'s gap). DD-PBE0's and HISS's differed from the RPA's by 2 and 5% of it (root mean squares), though their gaps are 17% wider. In a larger sample r²SCAN's offset from the RPA was about 60% greater in Ga₂O₃ than in In-rich films, and HSE06's 35% (from seven and eight levels), so both probably understate a fall in levels with Ga. Shallow forms may ionise in a larger cell, and are commonest in films with little Ga. We found no measured thermodynamic level or formation energy of this defect in an amorphous film, so those and their trends with composition are unchecked. In crystalline ZnO, r²SCAN makes H on an O site a shallow donor, as is observed. Five of hydrogen's harmonic wavenumbers in crystalline ZnO and In₂O₃ were 5.3% from measured ones in r²SCAN (root mean square, with the stretches' anharmonicity taken out), which just misses our bar of 5%. This defect's two were 8% low and 5% high. HSE06's gap of amorphous InGaZnO₄ is 21% under measured ones, and DD-PBE0's and HISS's are 8 to 9% over."], "members": [{"member": "cell 1, site 124 (InGa2)", "r²SCAN": 4.5, "HSE06": 4.04, "DD-PBE0": 3.64, "HISS": 3.81, "HSE06, relaxed": 4.0}, {"member": "cell 1, site 140 (InGa2)", "r²SCAN": 5.14, "HSE06": 4.61, "DD-PBE0": 4.2, "HISS": 4.28, "HSE06, relaxed": 4.58}, {"member": "cell 1, site 78 (In3)", "r²SCAN": 4.65, "HSE06": 4.3, "DD-PBE0": 3.95, "HISS": 4.36, "HSE06, relaxed": 4.26}, {"member": "cell 2, site 102 (In3Ga)", "note": "Its defect led to a lower form of the cell.", "r²SCAN": 4.9, "HSE06": 4.48, "DD-PBE0": 4.12, "HISS": 4.39, "HSE06, relaxed": 4.43}, {"member": "cell 2, site 133 (InGa2)", "note": "Its trapped form is shallow in r²SCAN.", "r²SCAN": 5.22, "HSE06": 5.0, "DD-PBE0": 4.7, "HISS": 5.21, "HSE06, relaxed": 4.94}, {"member": "cell 2, site 170 (In2Ga)", "note": "Its trapped form is shallow in r²SCAN.", "r²SCAN": 4.93, "HSE06": 4.86, "DD-PBE0": 4.6, "HISS": 5.44, "HSE06, relaxed": 4.75}, {"member": "cell 3, site 111 (InGa2)", "r²SCAN": 5.34, "HSE06": 5.04, "DD-PBE0": 4.7, "HISS": 5.18, "HSE06, relaxed": 4.97}, {"member": "cell 3, site 149 (InGa3)", "note": "Its trapped form is shallow in r²SCAN.", "r²SCAN": 5.01, "HSE06": 4.83, "DD-PBE0": 4.53, "HISS": 5.04, "HSE06, relaxed": 4.77}, {"member": "cell 3, site 88 (In4)", "note": "Its trapped form is shallow in r²SCAN.", "r²SCAN": 5.12, "HSE06": 4.71, "DD-PBE0": 4.36, "HISS": 4.77, "HSE06, relaxed": 4.66}, {"member": "cell 4, site 131 (In2Ga)", "r²SCAN": 5.29, "HSE06": 5.0, "DD-PBE0": 4.66, "HISS": 5.11, "HSE06, relaxed": 4.96}, {"member": "cell 4, site 163 (In3)", "r²SCAN": 4.64, "HSE06": 4.19, "DD-PBE0": 3.83, "HISS": 4.15, "HSE06, relaxed": 4.15}, {"member": "cell 4, site 91 (In3Ga)", "note": "Its trapped form is shallow in r²SCAN.", "r²SCAN": 5.55, "HSE06": 5.16, "DD-PBE0": 4.84, "HISS": 5.24, "HSE06, relaxed": 5.08}, {"member": "cell 5, site 122 (In2Ga2)", "note": "Its trapped form is shallow in r²SCAN.", "r²SCAN": 5.38, "HSE06": 4.98, "DD-PBE0": 4.62, "HISS": 4.93, "HSE06, relaxed": 4.91}, {"member": "cell 5, site 125 (InGa2)", "r²SCAN": 5.09, "HSE06": 4.85, "DD-PBE0": 4.53, "HISS": 5.06, "HSE06, relaxed": 4.8}, {"member": "cell 5, site 135 (In3Ga)", "r²SCAN": 4.6, "HSE06": 4.14, "DD-PBE0": 3.77, "HISS": 4.15, "HSE06, relaxed": 4.09}, {"member": "cell 6, site 109 (InGa2)", "r²SCAN": 4.87, "HSE06": 4.74, "DD-PBE0": 4.4, "HISS": 4.91, "HSE06, relaxed": 4.71}, {"member": "cell 6, site 76 (InGa2)", "note": "Its trapped form is shallow in r²SCAN.", "r²SCAN": 4.77, "HSE06": 4.46, "DD-PBE0": 4.11, "HISS": 4.49, "HSE06, relaxed": 4.41}, {"member": "cell 6, site 79 (In3Ga)", "r²SCAN": 3.99, "HSE06": 3.62, "DD-PBE0": 3.26, "HISS": 3.62, "HSE06, relaxed": 3.58}, {"member": "cell 7, site 116 (Ga3)", "r²SCAN": 4.32, "HSE06": 4.1, "DD-PBE0": 3.75, "HISS": 4.23, "HSE06, relaxed": 4.06}, {"member": "cell 7, site 74 (In3Ga)", "r²SCAN": 5.18, "HSE06": 4.82, "DD-PBE0": 4.48, "HISS": 4.96, "HSE06, relaxed": 4.78}, {"member": "cell 7, site 87 (InGa2)", "r²SCAN": 4.44, "HSE06": 4.26, "DD-PBE0": 3.96, "HISS": 4.49, "HSE06, relaxed": 4.19}, {"member": "cell 8, site 135 (InGa2)", "note": "Its trapped form is shallow in r²SCAN.", "r²SCAN": 4.83, "HSE06": 4.49, "DD-PBE0": 4.14, "HISS": 4.52, "HSE06, relaxed": 4.44}, {"member": "cell 8, site 169 (In2Ga2)", "note": "Its trapped form is shallow in r²SCAN.", "r²SCAN": 5.09, "HSE06": 4.78, "DD-PBE0": 4.45, "HISS": 4.86, "HSE06, relaxed": 4.73}, {"member": "cell 8, site 73 (In2Ga)", "note": "Its trapped form is shallow in r²SCAN.", "r²SCAN": 4.97, "HSE06": 4.59, "DD-PBE0": 4.24, "HISS": 4.66, "HSE06, relaxed": 4.53}], "agreement": {"margin": 0.05, "all methods": {"on_each_member's_sign": {"agree": 24, "disagree": 0}, "on_each_pair's_order": {"agree": 203, "disagree": 40, "too_close_to_tell": 33}}, "HSE06 against r²SCAN": {"on_each_member's_sign": {"agree": 24, "disagree": 0}, "on_each_pair's_order": {"agree": 227, "disagree": 11, "too_close_to_tell": 38}, "mean_difference": -0.324, "mean_absolute_difference_as_percent_of_the_mean_size": 6.6, "mean_absolute_difference_in_changes_between_members_as_percent_of_their_mean_size": 31.3}, "DD-PBE0 against r²SCAN": {"on_each_member's_sign": {"agree": 24, "disagree": 0}, "on_each_pair's_order": {"agree": 226, "disagree": 16, "too_close_to_tell": 34}, "mean_difference": -0.666, "mean_absolute_difference_as_percent_of_the_mean_size": 13.6, "mean_absolute_difference_in_changes_between_members_as_percent_of_their_mean_size": 38.6}, "HISS against r²SCAN": {"on_each_member's_sign": {"agree": 24, "disagree": 0}, "on_each_pair's_order": {"agree": 205, "disagree": 40, "too_close_to_tell": 31}, "mean_difference": -0.248, "mean_absolute_difference_as_percent_of_the_mean_size": 6.1, "mean_absolute_difference_in_changes_between_members_as_percent_of_their_mean_size": 72.6}, "HSE06, relaxed against r²SCAN": {"on_each_member's_sign": {"agree": 24, "disagree": 0}, "on_each_pair's_order": {"agree": 227, "disagree": 9, "too_close_to_tell": 40}, "mean_difference": -0.377, "mean_absolute_difference_as_percent_of_the_mean_size": 7.7, "mean_absolute_difference_in_changes_between_members_as_percent_of_their_mean_size": 29.8}}}, {"quantity": "the barrier of the lowest hop found at charge +1 (from H on metal to a hydroxyl), in eV", "methods_and_checks": ["Plane-wave PAW DFT, in periodic amorphous cells of about 72 metal atoms that a learned potential quenched and r²SCAN relaxed. r²SCAN found the structures, and the hybrids are single points there. DD-PBE0 has 1/ε∞ of exact exchange, and HISS is a double range-separated hybrid. \"HSE06, relaxed\" is no single point, but has each structure converged again in HSE06. At each charge DFT relaxed starting structures about the site, and for a full shell that stayed there a learned potential proposed more. The lowest form at the site was taken, which needn't be the lowest in the cell. Where hops were searched, it then settled, step by step, into any lower minimum that it reaches with its electrons kept, either over less than 0.2 eV or, if that minimum is no hop away, by a way no higher than its lowest hop. Values are for the settled form unless they say otherwise. Only forms with the H on metal were searched, and a hydroxyl beside trapped electrons may lie lower. Further electrons count as the defect's if a metal within 4.2 Å of the H has a good share of them, so their trap may be a new bond beside it. Some starts at −1 moved metals or an O by 1 to 3 Å to make room for one, and how fast such a form arises is unknown. The learned potential followed up only the first round of those starts, and only where that gave a new or lower form. A hop moves an O or H by over 1.5 Å to another site, or changes what an H is bonded to. It keeps any trapped electrons at every minimum and saddle on its way, and in r²SCAN has a barrier back of at least 0.15 eV. Its barrier is r²SCAN's highest saddle over the start, with no zero-point energy or correction for images. Where it has several, those within 0.1 eV of that one were tested too, and some lower ones, as where its prefactor is large. Its rate adds the waiting time over any of them that lengthens the wait by a quarter or more in some method. An untested one may still be the slowest. A rate is along that one way, and counts no time in any minimum but the start. A hop's end may fall further. A single hop may be undone, so these aren't the activation energies of diffusion. A hop is a site's lowest of its sort in r²SCAN, even where the defect would sooner ionise. A site has no value where none of that sort was converged, and may have none where its search suggests a lower one, so those that have one needn't be typical. Nor has it one in a method in which the hop is shallow, with a filled level at its start or a counted saddle over the conduction edge or within 0.3 eV of it. Against the RPA at the same structures, 36 barriers of defects with H were on average 12% lower in r²SCAN, and 7 to 8% in HSE06 and DD-PBE0, while HISS's scattered by 12%. For 24 of bare vacancies, the root mean square difference was 5% in HSE06 and DD-PBE0, 10% in r²SCAN and 14% in HISS. Converged again in cells eight times as large, in r²SCAN at the lower cutoff, 61 barriers moved by 0.10 eV (root mean square; 12% of their mean), and most where the defect rearranges the film widely. Nine more had saddles whose filled level lay over r²SCAN's conduction edge or within 0.3 eV of it, and at least four of those ionised. Even with their electrons kept at the defect, the nine fell by 25% on average (17% in HSE06 at those structures), and two by over 75%. We found no measured barrier or rate that is known to be this defect's, so these values are unchecked. Models of films' anneals and transistors' drift that were built on like calculations have missed their tests against measurements."], "members": [{"member": "cell 1, site 124 (InGa2)", "r²SCAN": 1.19, "HSE06": 1.23, "HISS": 1.39, "HSE06, relaxed": 1.25}, {"member": "cell 1, site 140 (InGa2)", "r²SCAN": 1.08, "HSE06": 1.15, "DD-PBE0": 1.2, "HISS": 1.42, "HSE06, relaxed": 1.15}, {"member": "cell 1, site 78 (In3)", "r²SCAN": 1.04, "HSE06": 1.1, "DD-PBE0": 1.15, "HISS": 1.34, "HSE06, relaxed": 1.1}, {"member": "cell 2, site 102 (In3Ga)", "note": "Its defect led to a lower form of the cell.", "r²SCAN": 1.14, "HSE06": 1.15, "DD-PBE0": 1.19, "HISS": 1.35, "HSE06, relaxed": 1.14}, {"member": "cell 2, site 133 (InGa2)", "note": "Its own metals are In2Ga2.", "r²SCAN": 1.15, "HSE06": 1.09, "DD-PBE0": 1.11, "HSE06, relaxed": 1.1}, {"member": "cell 2, site 170 (In2Ga)", "r²SCAN": 1.18, "HSE06": 1.19, "HISS": 1.41, "HSE06, relaxed": 1.18}, {"member": "cell 3, site 111 (InGa2)", "r²SCAN": 1.4, "HSE06": 1.54, "DD-PBE0": 1.65, "HISS": 2.05, "HSE06, relaxed": 1.55}, {"member": "cell 3, site 149 (InGa3)", "r²SCAN": 1.83, "HSE06": 1.82, "DD-PBE0": 1.87, "HISS": 2.1, "HSE06, relaxed": 1.82}, {"member": "cell 3, site 88 (In4)", "note": "In r²SCAN it would probably ionise first.", "r²SCAN": 1.12, "HSE06": 1.09, "DD-PBE0": 1.11, "HISS": 1.19, "HSE06, relaxed": 1.1}, {"member": "cell 4, site 163 (In3)", "r²SCAN": 0.85, "HSE06": 0.86, "DD-PBE0": 0.89, "HISS": 1.0, "HSE06, relaxed": 0.86}, {"member": "cell 4, site 91 (In3Ga)", "r²SCAN": 1.37, "HSE06": 1.32, "HISS": 1.4}, {"member": "cell 5, site 122 (In2Ga2)", "r²SCAN": 0.85, "HSE06": 0.89, "DD-PBE0": 0.93, "HISS": 1.06}, {"member": "cell 5, site 125 (InGa2)"}, {"member": "cell 5, site 135 (In3Ga)", "r²SCAN": 0.54, "HSE06": 0.57, "DD-PBE0": 0.59, "HISS": 0.68, "HSE06, relaxed": 0.59}, {"member": "cell 6, site 76 (InGa2)", "r²SCAN": 1.82, "HSE06": 1.86, "DD-PBE0": 1.89, "HISS": 2.0, "HSE06, relaxed": 1.87}, {"member": "cell 6, site 79 (In3Ga)", "r²SCAN": 0.98, "HSE06": 1.02, "DD-PBE0": 1.05, "HISS": 1.2, "HSE06, relaxed": 1.02}, {"member": "cell 7, site 116 (Ga3)", "r²SCAN": 1.2, "HSE06": 1.31, "DD-PBE0": 1.37, "HISS": 1.65, "HSE06, relaxed": 1.3}, {"member": "cell 7, site 74 (In3Ga)", "r²SCAN": 1.04, "HSE06": 1.1, "DD-PBE0": 1.13, "HISS": 1.3, "HSE06, relaxed": 1.1}, {"member": "cell 7, site 87 (InGa2)", "r²SCAN": 1.16, "DD-PBE0": 1.27, "HISS": 1.45, "HSE06, relaxed": 1.23}, {"member": "cell 8, site 135 (InGa2)", "r²SCAN": 1.18, "DD-PBE0": 1.29, "HISS": 1.45, "HSE06, relaxed": 1.25}, {"member": "cell 8, site 169 (In2Ga2)", "r²SCAN": 0.69, "HSE06": 0.74, "DD-PBE0": 0.78, "HISS": 0.97, "HSE06, relaxed": 0.74}, {"member": "cell 8, site 73 (In2Ga)", "r²SCAN": 0.89, "HSE06": 0.84, "DD-PBE0": 0.86, "HISS": 0.94, "HSE06, relaxed": 0.83}]}, {"quantity": "the barrier of the lowest hop found at charge +1 (H moves among the metals), in eV", "methods_and_checks": ["Plane-wave PAW DFT, in periodic amorphous cells of about 72 metal atoms that a learned potential quenched and r²SCAN relaxed. r²SCAN found the structures, and the hybrids are single points there. DD-PBE0 has 1/ε∞ of exact exchange, and HISS is a double range-separated hybrid. \"HSE06, relaxed\" is no single point, but has each structure converged again in HSE06. At each charge DFT relaxed starting structures about the site, and for a full shell that stayed there a learned potential proposed more. The lowest form at the site was taken, which needn't be the lowest in the cell. Where hops were searched, it then settled, step by step, into any lower minimum that it reaches with its electrons kept, either over less than 0.2 eV or, if that minimum is no hop away, by a way no higher than its lowest hop. Values are for the settled form unless they say otherwise. Only forms with the H on metal were searched, and a hydroxyl beside trapped electrons may lie lower. Further electrons count as the defect's if a metal within 4.2 Å of the H has a good share of them, so their trap may be a new bond beside it. Some starts at −1 moved metals or an O by 1 to 3 Å to make room for one, and how fast such a form arises is unknown. The learned potential followed up only the first round of those starts, and only where that gave a new or lower form. A hop moves an O or H by over 1.5 Å to another site, or changes what an H is bonded to. It keeps any trapped electrons at every minimum and saddle on its way, and in r²SCAN has a barrier back of at least 0.15 eV. Its barrier is r²SCAN's highest saddle over the start, with no zero-point energy or correction for images. Where it has several, those within 0.1 eV of that one were tested too, and some lower ones, as where its prefactor is large. Its rate adds the waiting time over any of them that lengthens the wait by a quarter or more in some method. An untested one may still be the slowest. A rate is along that one way, and counts no time in any minimum but the start. A hop's end may fall further. A single hop may be undone, so these aren't the activation energies of diffusion. A hop is a site's lowest of its sort in r²SCAN, even where the defect would sooner ionise. A site has no value where none of that sort was converged, and may have none where its search suggests a lower one, so those that have one needn't be typical. Nor has it one in a method in which the hop is shallow, with a filled level at its start or a counted saddle over the conduction edge or within 0.3 eV of it. Against the RPA at the same structures, 36 barriers of defects with H were on average 12% lower in r²SCAN, and 7 to 8% in HSE06 and DD-PBE0, while HISS's scattered by 12%. For 24 of bare vacancies, the root mean square difference was 5% in HSE06 and DD-PBE0, 10% in r²SCAN and 14% in HISS. Converged again in cells eight times as large, in r²SCAN at the lower cutoff, 61 barriers moved by 0.10 eV (root mean square; 12% of their mean), and most where the defect rearranges the film widely. Nine more had saddles whose filled level lay over r²SCAN's conduction edge or within 0.3 eV of it, and at least four of those ionised. Even with their electrons kept at the defect, the nine fell by 25% on average (17% in HSE06 at those structures), and two by over 75%. We found no measured barrier or rate that is known to be this defect's, so these values are unchecked. Models of films' anneals and transistors' drift that were built on like calculations have missed their tests against measurements."], "members": [{"member": "cell 1, site 124 (InGa2)", "r²SCAN": 1.46, "HSE06": 1.51, "DD-PBE0": 1.51, "HISS": 1.63, "HSE06, relaxed": 1.51}, {"member": "cell 1, site 140 (InGa2)", "r²SCAN": 2.16, "HSE06": 2.26, "DD-PBE0": 2.3, "HISS": 2.56, "HSE06, relaxed": 2.24}, {"member": "cell 1, site 78 (In3)", "r²SCAN": 2.74, "HSE06": 2.83, "DD-PBE0": 2.86, "HISS": 3.06, "HSE06, relaxed": 2.82}, {"member": "cell 2, site 102 (In3Ga)", "note": "Its defect led to a lower form of the cell.", "r²SCAN": 1.79, "HSE06": 1.74, "DD-PBE0": 1.75, "HISS": 1.79, "HSE06, relaxed": 1.72}, {"member": "cell 2, site 133 (InGa2)", "note": "Its own metals are In2Ga2.", "r²SCAN": 0.69, "HSE06": 0.74, "DD-PBE0": 0.77, "HISS": 0.94, "HSE06, relaxed": 0.72}, {"member": "cell 2, site 170 (In2Ga)", "r²SCAN": 1.38, "HSE06": 1.49, "DD-PBE0": 1.54, "HISS": 1.82, "HSE06, relaxed": 1.5}, {"member": "cell 3, site 111 (InGa2)", "r²SCAN": 0.48, "HSE06": 0.41, "DD-PBE0": 0.4, "HISS": 0.36, "HSE06, relaxed": 0.41}, {"member": "cell 3, site 149 (InGa3)", "r²SCAN": 1.82, "HSE06": 1.79, "DD-PBE0": 1.82, "HISS": 1.97, "HSE06, relaxed": 1.79}, {"member": "cell 3, site 88 (In4)", "note": "In r²SCAN it would probably ionise first.", "r²SCAN": 1.92, "HSE06": 1.88, "DD-PBE0": 1.86, "HISS": 1.8, "HSE06, relaxed": 1.87}, {"member": "cell 4, site 163 (In3)", "r²SCAN": 1.74, "HSE06": 1.62, "DD-PBE0": 1.6, "HISS": 1.54, "HSE06, relaxed": 1.61}, {"member": "cell 5, site 125 (InGa2)"}, {"member": "cell 5, site 135 (In3Ga)", "r²SCAN": 0.96, "HSE06": 1.05, "DD-PBE0": 1.08, "HSE06, relaxed": 1.06}, {"member": "cell 6, site 76 (InGa2)", "r²SCAN": 0.92, "HSE06": 0.91, "DD-PBE0": 0.92, "HISS": 0.98, "HSE06, relaxed": 0.9}, {"member": "cell 6, site 79 (In3Ga)", "r²SCAN": 1.31, "HSE06": 1.35, "DD-PBE0": 1.37, "HISS": 1.47, "HSE06, relaxed": 1.35}, {"member": "cell 7, site 116 (Ga3)", "r²SCAN": 2.18, "HSE06": 2.24, "DD-PBE0": 2.26, "HISS": 2.43, "HSE06, relaxed": 2.23}, {"member": "cell 7, site 87 (InGa2)", "r²SCAN": 2.01, "HSE06": 2.06, "DD-PBE0": 2.06, "HISS": 2.12, "HSE06, relaxed": 2.05}, {"member": "cell 8, site 135 (InGa2)", "r²SCAN": 0.69, "HSE06": 0.76, "DD-PBE0": 0.78, "HISS": 0.87, "HSE06, relaxed": 0.77}, {"member": "cell 8, site 169 (In2Ga2)", "r²SCAN": 1.67, "HSE06": 1.55, "DD-PBE0": 1.53, "HISS": 1.48}, {"member": "cell 8, site 73 (In2Ga)", "r²SCAN": 0.27, "HSE06": 0.17, "DD-PBE0": 0.15, "HISS": 0.1, "HSE06, relaxed": 0.17}]}, {"quantity": "the energy of filling the same site's vacancy from H₂, from charge 0 to +1, for each H and with electrons at the conduction edge, in eV", "methods_and_checks": ["Plane-wave PAW DFT, in periodic amorphous cells of about 72 metal atoms that a learned potential quenched and r²SCAN relaxed. r²SCAN found the structures, and the hybrids are single points there. DD-PBE0 has 1/ε∞ of exact exchange, and HISS is a double range-separated hybrid. \"HSE06, relaxed\" is no single point, but has each structure converged again in HSE06. At each charge DFT relaxed starting structures about the site, and for a full shell that stayed there a learned potential proposed more. The lowest form at the site was taken, which needn't be the lowest in the cell. Where hops were searched, it then settled, step by step, into any lower minimum that it reaches with its electrons kept, either over less than 0.2 eV or, if that minimum is no hop away, by a way no higher than its lowest hop. Values are for the settled form unless they say otherwise. Only forms with the H on metal were searched, and a hydroxyl beside trapped electrons may lie lower. Further electrons count as the defect's if a metal within 4.2 Å of the H has a good share of them, so their trap may be a new bond beside it. Some starts at −1 moved metals or an O by 1 to 3 Å to make room for one, and how fast such a form arises is unknown. The learned potential followed up only the first round of those starts, and only where that gave a new or lower form. A formation energy has the Fermi level at the conduction edge, counts O from ½O₂ and H from ½H₂ at rest, and has Kumagai and Oba's correction for a charge's images. A level (q/q′) is the Fermi level at which those charges tie. Levels are counted from the same method's conduction edge in the perfect cell, with its atoms at rest, so a negative one is in the gap and a positive one in the band. A site that has no such form, as one that traps nothing, has no value. From each method's conduction edge, 29 levels lay on average 0.57 eV higher in r²SCAN than in the RPA with G₀W₀'s edge, and 0.40 higher in HSE06 (19 and 14% of G₀W₀'s gap). DD-PBE0's and HISS's differed from the RPA's by 2 and 5% of it (root mean squares), though their gaps are 17% wider. In a larger sample r²SCAN's offset from the RPA was about 60% greater in Ga₂O₃ than in In-rich films, and HSE06's 35% (from seven and eight levels), so both probably understate a fall in levels with Ga. Shallow forms may ionise in a larger cell, and are commonest in films with little Ga. We found no measured thermodynamic level or formation energy of this defect in an amorphous film, so those and their trends with composition are unchecked. In crystalline ZnO, r²SCAN makes H on an O site a shallow donor, as is observed. Five of hydrogen's harmonic wavenumbers in crystalline ZnO and In₂O₃ were 5.3% from measured ones in r²SCAN (root mean square, with the stretches' anharmonicity taken out), which just misses our bar of 5%. This defect's two were 8% low and 5% high. HSE06's gap of amorphous InGaZnO₄ is 21% under measured ones, and DD-PBE0's and HISS's are 8 to 9% over."], "members": [{"member": "cell 1, site 140 (InGa2)", "r²SCAN": -0.88, "HSE06": -0.68, "DD-PBE0": -0.34, "HISS": -0.59, "HSE06, relaxed": -0.63}, {"member": "cell 1, site 78 (In3)", "r²SCAN": -0.16, "HSE06": 0.08, "DD-PBE0": 0.46, "HISS": 0.34, "HSE06, relaxed": 0.12}, {"member": "cell 2, site 102 (In3Ga)", "note": "Its defect led to a lower form of the cell. The bare vacancy is shallow in r²SCAN.", "r²SCAN": -0.85, "HSE06": -0.68, "DD-PBE0": -0.35, "HISS": -0.6, "HSE06, relaxed": -0.61}, {"member": "cell 2, site 170 (In2Ga)", "r²SCAN": -0.01, "HSE06": 0.15, "DD-PBE0": 0.49, "HISS": 0.16, "HSE06, relaxed": 0.24}, {"member": "cell 3, site 111 (InGa2)", "r²SCAN": -0.5, "HSE06": -0.44, "DD-PBE0": -0.13, "HISS": -0.5, "HSE06, relaxed": -0.42}, {"member": "cell 3, site 149 (InGa3)", "r²SCAN": -0.49, "HSE06": -0.22, "DD-PBE0": 0.14, "HISS": -0.04, "HSE06, relaxed": -0.19}, {"member": "cell 3, site 88 (In4)", "r²SCAN": -0.36, "HSE06": -0.07, "DD-PBE0": 0.3, "HISS": 0.14, "HSE06, relaxed": -0.04}, {"member": "cell 4, site 131 (In2Ga)", "r²SCAN": -0.83, "HSE06": -0.55, "DD-PBE0": -0.18, "HISS": -0.21}, {"member": "cell 4, site 163 (In3)", "r²SCAN": -0.13, "HSE06": 0.14, "DD-PBE0": 0.51, "HISS": 0.37, "HSE06, relaxed": 0.17}, {"member": "cell 4, site 91 (In3Ga)", "r²SCAN": -0.48, "HSE06": -0.15, "DD-PBE0": 0.24, "HISS": 0.2, "HSE06, relaxed": -0.14}, {"member": "cell 5, site 122 (In2Ga2)", "r²SCAN": -0.71, "HSE06": -0.51, "DD-PBE0": -0.17, "HISS": -0.39}, {"member": "cell 5, site 125 (InGa2)", "r²SCAN": 0.08, "HSE06": 0.18, "DD-PBE0": 0.52, "HISS": 0.16, "HSE06, relaxed": 0.22}, {"member": "cell 5, site 135 (In3Ga)", "r²SCAN": -1.39, "HSE06": -1.23, "DD-PBE0": -0.89, "HISS": -1.09, "HSE06, relaxed": -1.2}, {"member": "cell 6, site 109 (InGa2)", "r²SCAN": -0.78, "HSE06": -0.6, "DD-PBE0": -0.26, "HISS": -0.54, "HSE06, relaxed": -0.53}, {"member": "cell 6, site 76 (InGa2)", "r²SCAN": -1.01, "HSE06": -0.75, "DD-PBE0": -0.38, "HISS": -0.55, "HSE06, relaxed": -0.69}, {"member": "cell 6, site 79 (In3Ga)", "r²SCAN": 0.2, "HSE06": 0.43, "DD-PBE0": 0.8, "HISS": 0.65, "HSE06, relaxed": 0.48}, {"member": "cell 7, site 116 (Ga3)", "r²SCAN": -0.8, "HSE06": -0.6, "DD-PBE0": -0.24, "HISS": -0.46, "HSE06, relaxed": -0.57}, {"member": "cell 7, site 74 (In3Ga)", "r²SCAN": -0.56, "HSE06": -0.38, "DD-PBE0": -0.01, "HISS": -0.21, "HSE06, relaxed": -0.36}, {"member": "cell 7, site 87 (InGa2)", "r²SCAN": -0.03, "HSE06": 0.17, "DD-PBE0": 0.53, "HISS": 0.33, "HSE06, relaxed": 0.2}, {"member": "cell 8, site 135 (InGa2)", "r²SCAN": -0.1, "HSE06": 0.12, "DD-PBE0": 0.49, "HISS": 0.38, "HSE06, relaxed": 0.14}, {"member": "cell 8, site 169 (In2Ga2)", "r²SCAN": -0.68, "HSE06": -0.49, "DD-PBE0": -0.15, "HISS": -0.38, "HSE06, relaxed": -0.45}, {"member": "cell 8, site 73 (In2Ga)", "r²SCAN": -0.44, "HSE06": -0.26, "DD-PBE0": 0.1, "HISS": -0.09, "HSE06, relaxed": -0.24}], "agreement": {"margin": 0.05, "all methods": {"on_each_member's_sign": {"agree": 12, "disagree": 7, "too_close_to_tell": 3}, "on_each_pair's_order": {"agree": 184, "disagree": 14, "too_close_to_tell": 33}}, "HSE06 against r²SCAN": {"on_each_member's_sign": {"agree": 17, "disagree": 3, "too_close_to_tell": 2}, "on_each_pair's_order": {"agree": 204, "disagree": 1, "too_close_to_tell": 26}, "mean_difference": 0.208, "mean_absolute_difference_as_percent_of_the_mean_size": 39.8, "mean_absolute_difference_in_changes_between_members_as_percent_of_their_mean_size": 15.1}, "DD-PBE0 against r²SCAN": {"on_each_member's_sign": {"agree": 12, "disagree": 7, "too_close_to_tell": 3}, "on_each_pair's_order": {"agree": 197, "disagree": 1, "too_close_to_tell": 33}, "mean_difference": 0.563, "mean_absolute_difference_as_percent_of_the_mean_size": 108.0, "mean_absolute_difference_in_changes_between_members_as_percent_of_their_mean_size": 19.2}, "HISS against r²SCAN": {"on_each_member's_sign": {"agree": 14, "disagree": 5, "too_close_to_tell": 3}, "on_each_pair's_order": {"agree": 184, "disagree": 14, "too_close_to_tell": 33}, "mean_difference": 0.363, "mean_absolute_difference_as_percent_of_the_mean_size": 69.7, "mean_absolute_difference_in_changes_between_members_as_percent_of_their_mean_size": 39.6}, "HSE06, relaxed against r²SCAN": {"on_each_member's_sign": {"agree": 14, "disagree": 3, "too_close_to_tell": 3}, "on_each_pair's_order": {"agree": 172, "disagree": 1, "too_close_to_tell": 17}, "mean_difference": 0.243, "mean_absolute_difference_as_percent_of_the_mean_size": 49.0, "mean_absolute_difference_in_changes_between_members_as_percent_of_their_mean_size": 14.6}}}, {"quantity": "the energy of filling the same site's vacancy from H₂, from charge +2 to +1, for each H and with electrons at the conduction edge, in eV", "methods_and_checks": ["Plane-wave PAW DFT, in periodic amorphous cells of about 72 metal atoms that a learned potential quenched and r²SCAN relaxed. r²SCAN found the structures, and the hybrids are single points there. DD-PBE0 has 1/ε∞ of exact exchange, and HISS is a double range-separated hybrid. \"HSE06, relaxed\" is no single point, but has each structure converged again in HSE06. At each charge DFT relaxed starting structures about the site, and for a full shell that stayed there a learned potential proposed more. The lowest form at the site was taken, which needn't be the lowest in the cell. Where hops were searched, it then settled, step by step, into any lower minimum that it reaches with its electrons kept, either over less than 0.2 eV or, if that minimum is no hop away, by a way no higher than its lowest hop. Values are for the settled form unless they say otherwise. Only forms with the H on metal were searched, and a hydroxyl beside trapped electrons may lie lower. Further electrons count as the defect's if a metal within 4.2 Å of the H has a good share of them, so their trap may be a new bond beside it. Some starts at −1 moved metals or an O by 1 to 3 Å to make room for one, and how fast such a form arises is unknown. The learned potential followed up only the first round of those starts, and only where that gave a new or lower form. A formation energy has the Fermi level at the conduction edge, counts O from ½O₂ and H from ½H₂ at rest, and has Kumagai and Oba's correction for a charge's images. A level (q/q′) is the Fermi level at which those charges tie. Levels are counted from the same method's conduction edge in the perfect cell, with its atoms at rest, so a negative one is in the gap and a positive one in the band. A site that has no such form, as one that traps nothing, has no value. From each method's conduction edge, 29 levels lay on average 0.57 eV higher in r²SCAN than in the RPA with G₀W₀'s edge, and 0.40 higher in HSE06 (19 and 14% of G₀W₀'s gap). DD-PBE0's and HISS's differed from the RPA's by 2 and 5% of it (root mean squares), though their gaps are 17% wider. In a larger sample r²SCAN's offset from the RPA was about 60% greater in Ga₂O₃ than in In-rich films, and HSE06's 35% (from seven and eight levels), so both probably understate a fall in levels with Ga. Shallow forms may ionise in a larger cell, and are commonest in films with little Ga. We found no measured thermodynamic level or formation energy of this defect in an amorphous film, so those and their trends with composition are unchecked. In crystalline ZnO, r²SCAN makes H on an O site a shallow donor, as is observed. Five of hydrogen's harmonic wavenumbers in crystalline ZnO and In₂O₃ were 5.3% from measured ones in r²SCAN (root mean square, with the stretches' anharmonicity taken out), which just misses our bar of 5%. This defect's two were 8% low and 5% high. HSE06's gap of amorphous InGaZnO₄ is 21% under measured ones, and DD-PBE0's and HISS's are 8 to 9% over."], "members": [{"member": "cell 1, site 140 (InGa2)", "r²SCAN": 0.21, "HSE06": 0.1, "DD-PBE0": -0.3, "HISS": -0.26, "HSE06, relaxed": 0.08}, {"member": "cell 1, site 78 (In3)", "r²SCAN": -0.92, "HSE06": -1.09, "DD-PBE0": -1.53, "HISS": -1.63, "HSE06, relaxed": -1.11}, {"member": "cell 2, site 102 (In3Ga)", "note": "Its defect led to a lower form of the cell.", "r²SCAN": -0.32, "HSE06": -0.41, "DD-PBE0": -0.82, "HISS": -0.78, "HSE06, relaxed": -0.43}, {"member": "cell 2, site 170 (In2Ga)", "r²SCAN": 0.24, "HSE06": 0.09, "DD-PBE0": -0.35, "HISS": -0.51, "HSE06, relaxed": 0.05}, {"member": "cell 3, site 111 (InGa2)", "r²SCAN": 0.01, "HSE06": -0.16, "DD-PBE0": -0.56, "HISS": -0.57, "HSE06, relaxed": -0.19}, {"member": "cell 3, site 149 (InGa3)", "r²SCAN": 0.06, "HSE06": -0.01, "DD-PBE0": -0.42, "HISS": -0.44, "HSE06, relaxed": -0.04}, {"member": "cell 3, site 88 (In4)", "r²SCAN": -0.2, "HSE06": -0.27, "DD-PBE0": -0.65, "HISS": -0.49, "HSE06, relaxed": -0.32}, {"member": "cell 4, site 131 (In2Ga)", "r²SCAN": 0.19, "HSE06": 0.07, "DD-PBE0": -0.34, "HISS": -0.26, "HSE06, relaxed": 0.04}, {"member": "cell 4, site 163 (In3)", "r²SCAN": -0.77, "HSE06": -1.08, "DD-PBE0": -1.54, "HISS": -1.76, "HSE06, relaxed": -1.1}, {"member": "cell 4, site 91 (In3Ga)", "r²SCAN": -0.52, "HSE06": -0.69, "DD-PBE0": -1.1, "HISS": -1.12, "HSE06, relaxed": -0.76}, {"member": "cell 5, site 122 (In2Ga2)", "r²SCAN": -0.61, "HSE06": -0.7, "DD-PBE0": -1.09, "HISS": -0.97}, {"member": "cell 5, site 125 (InGa2)", "r²SCAN": -0.23, "HSE06": -0.54, "DD-PBE0": -0.99, "HISS": -1.31, "HSE06, relaxed": -0.58}, {"member": "cell 5, site 135 (In3Ga)", "r²SCAN": 0.55, "HSE06": 0.19, "DD-PBE0": -0.27, "HISS": -0.45, "HSE06, relaxed": 0.16}, {"member": "cell 6, site 109 (InGa2)", "r²SCAN": 0.01, "HSE06": -0.2, "DD-PBE0": -0.66, "HISS": -0.81, "HSE06, relaxed": -0.25}, {"member": "cell 6, site 76 (InGa2)", "r²SCAN": 0.12, "HSE06": -0.03, "DD-PBE0": -0.44, "HISS": -0.46, "HSE06, relaxed": -0.05}, {"member": "cell 6, site 79 (In3Ga)", "r²SCAN": -0.88, "HSE06": -1.04, "DD-PBE0": -1.46, "HISS": -1.51, "HSE06, relaxed": -1.08}, {"member": "cell 7, site 116 (Ga3)", "r²SCAN": -0.13, "HSE06": -0.37, "DD-PBE0": -0.81, "HISS": -0.94, "HSE06, relaxed": -0.4}, {"member": "cell 7, site 74 (In3Ga)", "r²SCAN": -0.36, "HSE06": -0.41, "DD-PBE0": -0.82, "HISS": -0.83, "HSE06, relaxed": -0.42}, {"member": "cell 7, site 87 (InGa2)", "HSE06": -1.51, "DD-PBE0": -1.97, "HISS": -2.15}, {"member": "cell 8, site 135 (InGa2)", "r²SCAN": 0.77, "HSE06": 0.69, "DD-PBE0": 0.32, "HISS": 0.54, "HSE06, relaxed": 0.63}, {"member": "cell 8, site 169 (In2Ga2)", "r²SCAN": 0.38, "HSE06": 0.09, "DD-PBE0": -0.34, "HISS": -0.44, "HSE06, relaxed": 0.05}, {"member": "cell 8, site 73 (In2Ga)", "r²SCAN": -0.87, "HSE06": -1.05, "DD-PBE0": -1.49, "HISS": -1.65, "HSE06, relaxed": -1.11}]}]}